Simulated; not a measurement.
{"formula": "Sr4MnRuO8", "space_group": "Cmmm", "property": "lattice thermal conductivity", "of": {"temperature_K": 300}, "method": {"name": "harmonic phonons by finite displacements in r²SCAN+U", "program": "Our DFT code for the forces and phonopy 4.13 for the interpolation, with our own scripts for the force constants and sums", "known_error": "In our tests of r²SCAN, 11 of 136 crystals with a measured structure had an imaginary mode, and in 7 crystals whose lowest mode was at 20i to 73i cm⁻¹, VASP's lay within 9 cm⁻¹ of it."}, "notes": ["Wavevectors q are in the reciprocal axes of the conventional cell.", "The remaining notes are on the crystal's structure and ground state.", "r²SCAN+U can choose the wrong magnetic order, or give one to a crystal that really has none."], "caution": "Some of these results are doubtful; see the notes after them.", "structure": {"cell": {"a": 5.573, "b": 12.382, "c": 5.572}, "sites": [["Sr", "4i", 0, 0.3553, 0], ["Sr", "4j", 0, 0.1423, 0.5], ["Mn", "2a", 0, 0, 0], ["Ru", "2c", 0.5, 0, 0.5], ["O", "4i", 0, 0.1567, 0], ["O", "4j", 0, 0.3391, 0.5], ["O", "8o", 0.2559, 0, 0.256]], "relaxed_in": "r²SCAN+U (U = 1.7 eV on Mn)", "starting_structure": "a calculated one from the Materials Project"}, "values": {"conductivity_W_per_m_K": null}, "ground_state": {"method": "r²SCAN+U", "program": "our DFT code", "energy_above_hull_meV_per_atom": 0, "magnetic_order": "antiferromagnetic", "kind_of_order_is_decided_in_this_method": false}, "notes_on_the_results": {"notes": ["No conductivity was calculated, since the Boltzmann equation needs every phonon to be real.", "There are imaginary modes at 3 of the 6 wavevectors that were calculated. The lowest calculated mode is 152i cm⁻¹ at q = (0, 0, 1/2). It has 79% of its kinetic energy on O and 18% on Ru, and moves the atoms mostly along a. O moves furthest. So the crystal would distort at 0 K, unless zero-point motion prevents it. Heat can make such a structure stable, which harmonic phonons can't show.", "The remaining notes are on the crystal's structure and ground state.", "The magnetic order is undecided, since the lowest states are too close to rank with confidence.", "The gap depends on the order: in r²SCAN+U and on the same k-points, another state, with a net moment of 1.0 μB per formula unit, has a gap that is 0.10 eV narrower.", "The crystal has moments on Ru, which has no U, and in our tests on such compounds the gap in r²SCAN+U was typically a third of HSE06's.", "The ground state leaves out spin–orbit coupling, which is strong on Ru, and can change or remove the moments, and with them the order and any gap."]}, "run_times": {"this_property": ["Our DFT code, r²SCAN+U single point, 65 runs (spin-polarised): from 30 s (28 atoms, 128 k-points) to 2.5 min (56 atoms, 64 k-points) on 16 vCPUs, summing to 95 min.", "Our DFT code, PBEsol+U single point, 6 runs (28 atoms, 24 k-points, spin-polarised): 20 to 26 s each on 4 vCPUs (AMD EPYC), summing to 2.3 min.", "Our DFT code, PBEsol+U single point, 2 runs (28 atoms, spin-polarised): 13 s (100 k-points) and 16 s (128 k-points) on 16 vCPUs (AMD EPYC).", "Our DFT code, PBEsol+U search for the lowest filling of the orbitals (28 atoms, 8 k-points, spin-polarised, light settings): 13 s on 4 vCPUs (AMD EPYC).", "Our DFT code, PBEsol+U relaxation (28 atoms, 60 k-points, spin-polarised, 5 steps): 22 s on 16 vCPUs (AMD EPYC).", "Our DFT code, PBEsol+U single point with band energies, 3 runs (28 atoms, 100 k-points, spin-polarised): from 21 s (bands at 30 k-points) to 43 s (bands at 96 k-points) on 16 vCPUs (AMD EPYC), summing to 93 s.", "Our DFT code, PBEsol+U DFPT permittivity and Born charges with their ground state (28 atoms, 100 k-points, 243-point k-mesh for the density and further k-points of its own for the field's response, spin-polarised): 3.5 min on 32 vCPUs (AMD EPYC).", "phonopy, phonon spectrum and thermal properties from given force constants (14 atoms): 4 s on 4 vCPUs (AMD EPYC).", "phonopy, phonon density of states from given force constants (14 atoms): 3 s on 4 vCPUs (AMD EPYC).", "Together these used 28 vCPU-hours."]}}